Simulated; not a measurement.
{"formula": "GdNi3", "space_group": "R-3m", "property": "Bader charges", "method": {"name": "r²SCAN, with Bader's analysis of the density", "program": "our DFT code", "known_error": "In our tests on over 100 crystals, our DFT code's and VASP's mean charges of an element differed by 0.01 e in the median, and by about 0.3 e at most, in perchlorates, where our DFT code's match a calculation with all the electrons."}, "notes": ["Sites are numbered by element in the order of the structure's list, and are given only where an element's atoms differ by 0.05 e or more.", "A Bader charge is not an oxidation state: in a salt it's usually smaller, and in an alloy it also counts how the atoms share the space.", "Our own script averages the atoms' charges, and gives any maximum of the density on a bond between two like atoms of a non-metal or metalloid to those atoms.", "Electrons between the atoms, as in an electride, count as an atom's unless the density has a maximum there.", "The remaining notes are on the crystal's structure and ground state.", "r²SCAN can give a metal moments that are too large, or that the real one lacks, and can choose the wrong order."], "structure": {"cell": {"a": 4.949, "c": 24.212}, "sites": [["Gd", "3a", 0, 0, 0], ["Gd", "6c", 0, 0, 0.1384], ["Ni", "3b", 0, 0, 0.5], ["Ni", "6c", 0, 0, 0.3331], ["Ni", "18h", 0.1663, 0.8337, 0.2524]], "relaxed_in": "r²SCAN", "starting_structure": "a measured one from the Crystallography Open Database"}, "values": {"mean_charges_e": {"Gd": 1.38, "Ni": -0.46}, "charges_of_unlike_sites_e": {"Gd1": 1.51, "Gd2": 1.32, "Ni1": -0.6, "Ni2": -0.3, "Ni3": -0.49}, "mean_basin_volumes_Å3": {"Gd": 16.2, "Ni": 13.6}}, "ground_state": {"method": "r²SCAN", "program": "our DFT code", "energy_above_hull_meV_per_atom": 0, "magnetic_order": "ferrimagnetic"}, "run_times": {"this_property": ["Our DFT code, r²SCAN single point with Bader charges (12 atoms, 500 k-points, spin-polarised): 50 s on 16 vCPUs (AMD EPYC)."]}}